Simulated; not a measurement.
{"formula": "BaUI6", "space_group": "Cc", "property": "electric field gradients and quadrupole couplings", "method": {"name": "r²SCAN+rVV10", "program": "dft", "known_error": "In our tests on 74 crystals, none a known magnet or with a U, 83 quadrupole couplings lay typically 10% from the measured ones, but small ones can be far off, and in four salts with nearly degenerate d orbitals Fe's Mössbauer splittings were mostly 1.6 to 3 times too large."}, "notes": ["The gradients are for atoms at rest. Vzz is the tensor's principal value of largest size. A coupling is the size of eQVzz/h, for the isotope's tabulated quadrupole moment Q (Stone, IAEA, INDC(NDS)-0833, 2021). A site's number counts its element's sites in the structure's order.", "Spin–orbit coupling is left out, which can move the gradients at and beside U and I. In our tests it moved some heavy elements' by next to nothing, and Bi's in Bi₂Se₃ by over half.", "The gradients are those of the magnetic state, whose order, uneven filling of the orbitals or slight distortion can give a site a gradient or an asymmetry that the structure's symmetry forbids. Where it makes a site's atoms differ, the largest is given. An NQR line leaves out the hyperfine field of that order, which would split it.", "The remaining notes are on the crystal's structure and ground state.", "A partly filled 5f shell has several states in r²SCAN, and a calculation can end in one that is up to 0.1 eV per atom above the lowest, with another gap and another ranking of the magnetic orders.", "The ground state's moments on uranium are the spins alone, without the orbital moments that spin–orbit coupling brings. The real moments on uranium, and their order, may be quite different, or they may vanish.", "r²SCAN puts the filled 5f levels of uranium too high and the empty ones too low, so the real gap may be much wider than r²SCAN's, as it was by 1.5 to 2 eV in our tests of three dioxides.", "With spin–orbit coupling a gap in r²SCAN+rVV10 is usually too narrow, so it needn't be nearer the real one than the gap without.", "r²SCAN+rVV10 can choose the wrong magnetic order, or give one to a crystal that really has none."], "caution": "Some of these results are doubtful; see the notes after them.", "structure": {"cell": {"a": 8.289, "b": 13.731, "c": 13.499, "beta": 102.4}, "sites": [["Ba", "4a", 0, 0.078, 0], ["U", "4a", 0.0277, 0.4174, 0.0713], ["I", "4a", 0.0802, 0.4114, 0.4431], ["I", "4a", 0.1848, 0.2891, 0.935], ["I", "4a", 0.1951, 0.1201, 0.433], ["I", "4a", 0.3766, 0.4421, 0.2054], ["I", "4a", 0.3652, 0.0607, 0.1838], ["I", "4a", 0.4428, 0.2538, 0.6857]], "relaxed_in": "r²SCAN+rVV10", "starting_structure": "a calculated one from the Materials Project"}, "values": {"sites": {"Ba": {"Vzz_1e21_V_per_m2": 4.42, "asymmetry": 0.9, "isotope": "137Ba", "quadrupole_coupling_size_MHz": 25.2, "highest_NQR_line_MHz": 14.2}, "U": {"Vzz_1e21_V_per_m2": null}, "I1": {"Vzz_1e21_V_per_m2": -13.8, "asymmetry": 0.76, "Vzz_axis": "at 89° to its shortest bond (to U)", "isotope": "127I", "quadrupole_coupling_size_MHz": 229, "highest_NQR_line_MHz": 63.1}, "I2": {"Vzz_1e21_V_per_m2": -14.9, "asymmetry": 0.65, "Vzz_axis": "at 88° to its shortest bond (to U)", "isotope": "127I", "quadrupole_coupling_size_MHz": 248, "highest_NQR_line_MHz": 69.6}, "I3": {"Vzz_1e21_V_per_m2": -13.2, "asymmetry": 0.8, "Vzz_axis": "at 88° to its shortest bond (to U)", "isotope": "127I", "quadrupole_coupling_size_MHz": 220, "highest_NQR_line_MHz": 60.2}, "I4": {"Vzz_1e21_V_per_m2": -15.7, "asymmetry": 0.87, "Vzz_axis": "at 88° to its shortest bond (to U)", "isotope": "127I", "quadrupole_coupling_size_MHz": 261, "highest_NQR_line_MHz": 70.4}, "I5": {"Vzz_1e21_V_per_m2": -11.6, "asymmetry": 0.76, "Vzz_axis": "at 85° to its shortest bond (to U)", "isotope": "127I", "quadrupole_coupling_size_MHz": 192, "highest_NQR_line_MHz": 52.9}, "I6": {"Vzz_1e21_V_per_m2": -12.5, "asymmetry": 0.64, "Vzz_axis": "at 88° to its shortest bond (to U)", "isotope": "127I", "quadrupole_coupling_size_MHz": 208, "highest_NQR_line_MHz": 58.4}}}, "ground_state": {"method": "r²SCAN+rVV10", "program": "dft", "energy_above_hull_meV_per_atom": 26, "magnetic_order": "ferromagnetic", "kind_of_order_is_decided_in_this_method": false}, "notes_on_the_results": {"notes": ["In 10²¹ V/m², Vzz comes out as +5.88 (asymmetry 0.41) at U. That isn't given as a value, since the f shell may be partly filled, and this calculation can't be relied on for which of its orbitals are filled.", "By Löwdin's projections, I1's p orbital along the axis of Vzz holds 1.81 electrons, and the two across it 1.70 each on average; I2's p orbital along the axis of Vzz holds 1.83 electrons, and the two across it 1.71 each on average; I4's p orbital along the axis of Vzz holds 1.85 electrons, and the two across it 1.73 each on average. These counts move charge from anions to cations, so they compare only between sites with like neighbours, and to about 0.03 electron. In our tests an imbalance of under 0.2 electron followed the gradient poorly.", "Where the asymmetry is near 1, Vzz's sign and axis say little.", "The remaining notes are on the crystal's structure and ground state.", "The crystal's relaxation moved far from the starting structure.", "The crystal's strongest bonds, judged by their lengths, formed layers before its relaxation, and now form a three-dimensional network.", "The magnetic order is undecided, since the lowest states are too close to rank with confidence."]}, "run_times": {"this_property": ["r²SCAN+rVV10 single point with electric field gradients (16 atoms, 72 k-points, spin-polarised): 20 min on 16 vCPUs (AMD EPYC).", "r²SCAN+rVV10 single point (16 atoms, 72 k-points, spin-polarised): 22 min on 16 vCPUs (AMD EPYC).", "Together these used 11 vCPU-hours."]}}